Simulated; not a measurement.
{"material": "amorphous Hf₈₁Y₁₉ oxide", "family": "amorphous high-κ oxides", "design": {"base": "Hf", "second": "Y", "second_percent": 19, "third": null, "third_percent": 0, "fourth": null, "fourth_percent": 0, "nitrogen": 0}, "nominal_atomic_percent": {"Hf": 27.88, "O": 65.58, "Y": 6.54}, "method": "One cell of this glass, which learned potentials quenched from the melt and DFT then relaxed. One cell's values scatter about the glass's. Springs kept the hot anions from pairing. So fast a quench leaves more disorder than a real glass has, and the composition may really crystallise or unmix. VASP then calculated the cells in r²SCAN+rVV10 at one k-point, without spin. A cell counts as relaxed if no force is over 0.15 eV/Å. A learned potential proposes how the ions follow a strain or a field, and directions in which it slides are pinned. That can leave one cell's modulus a fifth too high. The moduli are Voigt's averages, an upper bound. Neighbours are counted within 1.32 times the cation's usual distance to its three nearest anions, and their means are over the cations. The mean bond length averages each kind of bond's median. The formation energy is from the elements' crystals and molecules, whose runs had their own cutoff and k-meshes, with no correction. The electrons' responses are plain r²SCAN's. The spectrum is of independent electrons on a finer mesh, with the empty bands raised by HSE06's shift. Tauc's line is fitted where α is 30,000 to 200,000 per cm, and no gap is given where it ends well below the cells' lowest transitions. The index is at 633 nm, from ε∞ in a finite field, with that spectrum's dispersion.", "check_against_measurements": {"summary": "Against measurements on dense films and bulk glasses of oxides and oxynitrides, this method's mean error, and its root-mean-square error in a change, were: density 1% low and 5% (45 cases); Young's modulus 18% low and 21% (29 cases); index 1% high and 3% (34 cases); dielectric constant κ 3% low and 37% (76 cases); Tauc gap 13% low and 23% (31 cases, and 1 with no value). Over amorphous materials of all sorts, they were 1% high and 2% for 50 bond lengths, and 1% high and 13% for 53 coordination numbers. No formation energy or thermal conductivity was compared.", "properties": {"density": {"bar": "met", "least_change_taken_as_resolved": "12%"}, "Young's modulus": {"bar": "missed, with an error in a change of 21% (23% among films), against a bar of 11% and 64% for predicting no change", "least_change_taken_as_resolved": "26%"}, "refractive index": {"bar": "missed, with an error in a change of 4.1% among films, against a bar of 3.5% and 19% for predicting no change", "least_change_taken_as_resolved": "7%"}, "dielectric constant κ": {"bar": "missed, with an error in a change of 37% (45% among films), against a bar of 15% and 90% for predicting no change", "least_change_taken_as_resolved": "57%"}, "Tauc gap": {"bar": "missed, with an error in a change of 23%, against a bar of 9% and 39% for predicting no change", "least_change_taken_as_resolved": "26%"}, "mean bond length": {"bar": "missed, with an error in a change of 2.7% among films, against a bar of 2% and 22% for predicting no change", "least_change_taken_as_resolved": "4%"}, "mean coordination number": {"bar": "missed, with an error in a change of 13% (15% among films), against a bar of 10% and 69% for predicting no change", "least_change_taken_as_resolved": "17%"}}}, "atoms_in_the_cell": {"Hf": 27, "O": 63, "Y": 6}, "density_g_per_cm3": 8.897, "youngs_modulus_gpa": 158.025, "mean_coordination": 6.455, "mean_bond_length_angstrom": 2.141, "formation_energy_ev_per_atom": -3.791, "bulk_modulus_gpa": 134.755, "shear_modulus_gpa": 60.567, "failures": [], "structure_from_the_learned_potential": {"cubic_cell_side_angstrom": 10.603, "positions_angstrom": {"Hf": [[6.553, 1.111, 8.223], [0.894, 5.492, 2.065], [1.26, 2.892, 4.832], [4.113, 9.705, 1.26], [1.529, 10.016, 4.445], [6.198, 4.161, 9.746], [9.972, 2.842, 9.954], [9.866, 1.178, 6.905], [3.784, 5.974, 0.817], [2.409, 2.367, 1.604], [9.508, 0.428, 2.408], [2.315, 8.122, 8.813], [1.083, 8.712, 1.47], [5.339, 7.153, 4.059], [2.416, 4.873, 8.558], [6.082, 8.089, 9.133], [7.023, 8.084, 1.466], [4.215, 2.936, 6.86], [10.003, 4.569, 7.045], [9.462, 9.83, 9.473], [8.624, 6.166, 4.553], [6.141, 5.497, 6.743], [5.562, 3.947, 3.225], [4.803, 1.105, 4.141], [7.808, 2.499, 4.818], [10.389, 7.794, 6.812], [8.381, 4.417, 1.653]], "O": [[6.523, 6.091, 8.651], [1.087, 1.725, 3.044], [6.44, 7.352, 5.927], [2.497, 9.116, 10.593], [0.035, 9.49, 3.091], [0.099, 0.879, 8.742], [2.331, 6.978, 2.028], [7.943, 9.946, 1.843], [10.469, 6.001, 5.547], [5.333, 5.227, 4.851], [8.259, 4.15, 10.043], [1.377, 4.128, 6.548], [5.921, 2.152, 9.836], [4.29, 7.937, 8.261], [4.253, 4.693, 9.895], [3.926, 5.036, 7.055], [1.668, 6.654, 7.482], [0.19, 8.304, 8.932], [2.373, 6.395, 9.957], [8.099, 0.715, 9.538], [3.334, 10.576, 4.928], [6.082, 3.524, 7.736], [5.774, 9.675, 10.598], [4.82, 5.718, 2.551], [7.764, 1.273, 6.568], [9.411, 9.751, 7.244], [6.371, 3.826, 1.263], [2.865, 2.883, 8.373], [5.367, 7.182, 0.237], [2.522, 9.658, 2.609], [0.367, 4.525, 8.96], [7.882, 6.245, 1.015], [8.849, 0.744, 4.312], [3.381, 0.983, 0.521], [7.967, 4.826, 6.069], [5.733, 2.684, 5.233], [4.048, 2.708, 2.833], [10.574, 7.127, 1.079], [5.094, 0.393, 2.323], [6.756, 1.971, 3.182], [10.438, 10.144, 0.603], [9.818, 2.989, 5.447], [5.223, 8.405, 2.445], [2.472, 9.829, 7.806], [6.461, 9.659, 7.774], [9.327, 6.357, 7.796], [1.6, 4.624, 3.82], [9.357, 2.851, 7.97], [0.836, 0.918, 5.695], [7.622, 4.286, 3.612], [2.446, 4.366, 1.262], [7.35, 7.322, 3.36], [5.825, 10.207, 4.99], [1.243, 8.39, 5.489], [8.084, 8.32, 9.98], [1.14, 2.243, 0.048], [10.279, 4.422, 0.814], [8.942, 2.136, 1.295], [4.649, 1.038, 7.502], [3.791, 7.671, 5.129], [3.169, 2.492, 5.257], [9.682, 5.468, 3.031], [9.054, 8.001, 5.303]], "Y": [[2.248, 6.128, 5.423], [7.67, 9.553, 5.722], [9.445, 6.329, 9.965], [6.71, 1.188, 1.031], [4.333, 9.449, 6.548], [2.352, 0.94, 9.176]]}}, "structure_relaxed_by_dft": {"cubic_cell_side_angstrom": 10.589, "positions_angstrom": {"Hf": [[6.546, 1.11, 8.223], [0.888, 5.48, 2.044], [1.264, 2.886, 4.83], [4.114, 9.685, 1.25], [1.536, 10.005, 4.434], [6.19, 4.156, 9.747], [9.95, 2.818, 9.932], [9.849, 1.166, 6.883], [3.773, 5.975, 0.818], [2.415, 2.356, 1.598], [9.508, 0.432, 2.412], [2.309, 8.108, 8.799], [1.079, 8.702, 1.475], [5.34, 7.152, 4.051], [2.399, 4.865, 8.546], [6.078, 8.083, 9.122], [7.031, 8.072, 1.467], [4.215, 2.934, 6.86], [9.986, 4.558, 7.028], [9.46, 9.817, 9.461], [8.623, 6.148, 4.546], [6.131, 5.493, 6.743], [5.552, 3.95, 3.226], [4.8, 1.11, 4.139], [7.793, 2.509, 4.83], [10.375, 7.79, 6.796], [8.378, 4.391, 1.653]], "O": [[6.521, 6.08, 8.654], [1.086, 1.697, 3.04], [6.443, 7.339, 5.924], [2.486, 9.112, 10.573], [0.035, 9.473, 3.091], [0.095, 0.874, 8.733], [2.321, 6.972, 2.035], [7.933, 9.936, 1.847], [10.454, 5.986, 5.531], [5.328, 5.23, 4.852], [8.252, 4.129, 10.029], [1.379, 4.126, 6.533], [5.901, 2.149, 9.829], [4.286, 7.928, 8.251], [4.25, 4.698, 9.883], [3.93, 5.023, 7.054], [1.663, 6.638, 7.469], [0.189, 8.295, 8.915], [2.355, 6.388, 9.95], [8.104, 0.734, 9.532], [3.33, 10.571, 4.926], [6.084, 3.515, 7.731], [5.766, 9.678, 10.567], [4.814, 5.72, 2.544], [7.748, 1.275, 6.564], [9.398, 9.736, 7.235], [6.361, 3.815, 1.263], [2.847, 2.882, 8.361], [5.345, 7.196, 0.238], [2.529, 9.633, 2.608], [0.354, 4.519, 8.941], [7.855, 6.222, 1.005], [8.841, 0.747, 4.319], [3.391, 0.985, 0.518], [7.957, 4.802, 6.059], [5.721, 2.692, 5.233], [4.033, 2.71, 2.839], [10.557, 7.118, 1.064], [5.077, 0.387, 2.326], [6.734, 1.98, 3.193], [10.429, 10.146, 0.605], [9.81, 2.984, 5.435], [5.228, 8.398, 2.438], [2.45, 9.81, 7.779], [6.458, 9.647, 7.76], [9.308, 6.353, 7.772], [1.579, 4.608, 3.802], [9.34, 2.839, 7.949], [0.837, 0.916, 5.684], [7.61, 4.286, 3.613], [2.446, 4.358, 1.251], [7.347, 7.311, 3.359], [5.814, 10.181, 4.973], [1.24, 8.362, 5.461], [8.075, 8.316, 9.978], [1.136, 2.24, 0.053], [10.268, 4.406, 0.803], [8.926, 2.144, 1.314], [4.643, 1.036, 7.497], [3.798, 7.67, 5.131], [3.169, 2.486, 5.255], [9.664, 5.46, 3.009], [9.045, 7.988, 5.29]], "Y": [[2.243, 6.128, 5.398], [7.659, 9.54, 5.7], [9.424, 6.31, 9.943], [6.691, 1.19, 1.042], [4.325, 9.441, 6.543], [2.352, 0.935, 9.166]]}}, "run_times": ["melt and quench on the learned potential PET-MAD-S 1.6 (with VASP's single points, to correct its pressure), 6 runs (96 to 104 atoms): 6,153 to 17,915 s each on 4 vCPUs (AMD EPYC, Intel Xeon).", "r²SCAN+rVV10 relaxation in VASP, 6 runs (96 to 104 atoms): 357 to 714 s each on 16 vCPUs (AMD EPYC, Intel Xeon).", "r²SCAN response to a field in VASP, 4 runs (96 to 104 atoms): 1,044 to 2,310 s each on 16 vCPUs (AMD EPYC, Intel Xeon).", "r²SCAN+rVV10 force constants in VASP, 4 runs (96 to 104 atoms): 760 to 1,055 s each on 16 vCPUs (AMD EPYC).", "r²SCAN+rVV10 elastic constants in VASP, 6 runs (96 to 104 atoms): 759 to 1,821 s each on 16 vCPUs (AMD EPYC, Intel Xeon).", "HSE06 levels in VASP, 4 runs (96 to 104 atoms): 286 to 455 s each on 16 vCPUs (AMD EPYC, Intel Xeon).", "r²SCAN optical spectrum in VASP, 4 runs (96 to 104 atoms): 662 to 1,028 s each on 16 vCPUs (AMD EPYC, Intel Xeon)."]}